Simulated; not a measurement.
{"formula": "RaSr3Co4O12", "space_group": "P1", "property": "electric field gradients and quadrupole couplings", "method": {"name": "r²SCAN+U (U = 2.3 eV on Co)", "program": "dft", "known_error": "In our tests on 74 crystals, none a known magnet or with a U, 83 quadrupole couplings lay typically 10% from the measured ones, but small ones can be far off, and in four salts with nearly degenerate d orbitals Fe's Mössbauer splittings were mostly 1.6 to 3 times too large."}, "notes": ["The gradients are for atoms at rest. Vzz is the tensor's principal value of largest size. A coupling is the size of eQVzz/h, for the isotope's tabulated quadrupole moment Q (Stone, IAEA, INDC(NDS)-0833, 2021). A site's number counts its element's sites in the structure's order.", "We haven't compared a gradient at Ra with measurement, so the known error doesn't cover it.", "The gradients are those of the magnetic state, whose order, uneven filling of the orbitals or slight distortion can give a site a gradient or an asymmetry that the structure's symmetry forbids. Where it makes a site's atoms differ, the largest is given. An NQR line leaves out the hyperfine field of that order, which would split it.", "The values leave out spin–orbit coupling.", "The remaining notes are on the crystal's structure and ground state.", "Nearly all the compounds of Ra from which the hull is built are copies of like elements' compounds, so a missing competing phase is likelier than usual.", "In our tests on oxides, the gap in r²SCAN with a U missed measured ones by 0.5 eV on average, and was about as often too wide as too narrow.", "r²SCAN+U can choose the wrong magnetic order, or give one to a crystal that really has none.", "With a U, an order of the d orbitals can distort a crystal far more than it really does."], "caution": "The crystal's structure or ground state is in some doubt; see the notes after the results.", "structure": {"cell": {"a": 4.852, "b": 5.535, "c": 9.487, "alpha": 90.03, "beta": 92.03, "gamma": 90}, "sites": [["Ra", "1a", 0, 0, 0], ["Sr", "1a", 0.013, 0.5003, 0.5023], ["Sr", "1a", 0.4889, 0.499, 0.17], ["Sr", "1a", 0.5257, 0.9998, 0.6663], ["Co", "1a", 0.1956, 0.5, 0.8271], ["Co", "1a", 0.3487, 0.0001, 0.343], ["Co", "1a", 0.6953, 0.5, 0.8272], ["Co", "1a", 0.8491, 0.0005, 0.3424], ["O", "1a", 0.0878, 0.2279, 0.2698], ["O", "1a", 0.0989, 0.7725, 0.2703], ["O", "1a", 0.1214, 0.0008, 0.4931], ["O", "1a", 0.4214, 0.5001, 0.678], ["O", "1a", 0.4572, 0.2777, 0.9047], ["O", "1a", 0.457, 0.7223, 0.9049], ["O", "1a", 0.5762, 0.0003, 0.1916], ["O", "1a", 0.6072, 0.2247, 0.4159], ["O", "1a", 0.6168, 0.7764, 0.4163], ["O", "1a", 0.9303, 0.7204, 0.7484], ["O", "1a", 0.9305, 0.2796, 0.7482], ["O", "1a", 0.9669, 0.5001, 0.9782]], "relaxed_in": "r²SCAN+U (U = 2.3 eV on Co)", "starting_structure": "a guess, made by putting other elements into another crystal's structure, with its cell estimated from like compounds, by learned potentials and a fit to DFT's volumes"}, "values": {"sites": {"Ra": {"Vzz_1e21_V_per_m2": 29.4, "asymmetry": 0.2}, "Sr1": {"Vzz_1e21_V_per_m2": 5.0, "asymmetry": 0.78, "isotope": "87Sr", "quadrupole_coupling_size_MHz": 36.9, "highest_NQR_line_MHz": 5.83}, "Sr2": {"Vzz_1e21_V_per_m2": 5.5, "asymmetry": 0.09, "isotope": "87Sr", "quadrupole_coupling_size_MHz": 40.5, "highest_NQR_line_MHz": 6.75}, "Sr3": {"Vzz_1e21_V_per_m2": 4.86, "asymmetry": 0.67, "isotope": "87Sr", "quadrupole_coupling_size_MHz": 35.8, "highest_NQR_line_MHz": 5.75}, "Co1": {"Vzz_1e21_V_per_m2": -12.5, "asymmetry": 0.34, "Vzz_axis": "at 80° to its shortest bond (to O)", "isotope": "59Co", "quadrupole_coupling_size_MHz": 127, "highest_NQR_line_MHz": 26.8}, "Co2": {"Vzz_1e21_V_per_m2": -14.6, "asymmetry": 0.2, "Vzz_axis": "at 78° to its shortest bond (to O)", "isotope": "59Co", "quadrupole_coupling_size_MHz": 148, "highest_NQR_line_MHz": 31.6}, "Co3": {"Vzz_1e21_V_per_m2": -15.0, "asymmetry": 0.01, "Vzz_axis": "at 73° to its shortest bond (to O)", "isotope": "59Co", "quadrupole_coupling_size_MHz": 152, "highest_NQR_line_MHz": 32.6}, "Co4": {"Vzz_1e21_V_per_m2": -14.4, "asymmetry": 0.16, "Vzz_axis": "at 80° to its shortest bond (to O)", "isotope": "59Co", "quadrupole_coupling_size_MHz": 147, "highest_NQR_line_MHz": 31.3}, "O1": {"Vzz_1e21_V_per_m2": -9.08, "asymmetry": 0.05, "isotope": "17O", "quadrupole_coupling_size_MHz": 5.62, "highest_NQR_line_MHz": 1.69}, "O2": {"Vzz_1e21_V_per_m2": -9.95, "asymmetry": 0.13, "isotope": "17O", "quadrupole_coupling_size_MHz": 6.16, "highest_NQR_line_MHz": 1.84}, "O3": {"Vzz_1e21_V_per_m2": -8.52, "asymmetry": 0.15, "isotope": "17O", "quadrupole_coupling_size_MHz": 5.28, "highest_NQR_line_MHz": 1.58}, "O4": {"Vzz_1e21_V_per_m2": -7.46, "asymmetry": 0.2, "isotope": "17O", "quadrupole_coupling_size_MHz": 4.62, "highest_NQR_line_MHz": 1.37}, "O5": {"Vzz_1e21_V_per_m2": -9.06, "asymmetry": 0.1, "isotope": "17O", "quadrupole_coupling_size_MHz": 5.61, "highest_NQR_line_MHz": 1.68}, "O6": {"Vzz_1e21_V_per_m2": -9.11, "asymmetry": 0.1, "isotope": "17O", "quadrupole_coupling_size_MHz": 5.64, "highest_NQR_line_MHz": 1.69}, "O7": {"Vzz_1e21_V_per_m2": -8.1, "asymmetry": 0.08, "isotope": "17O", "quadrupole_coupling_size_MHz": 5.01, "highest_NQR_line_MHz": 1.5}, "O8": {"Vzz_1e21_V_per_m2": -9.58, "asymmetry": 0.18, "isotope": "17O", "quadrupole_coupling_size_MHz": 5.93, "highest_NQR_line_MHz": 1.77}, "O9": {"Vzz_1e21_V_per_m2": -8.39, "asymmetry": 0.24, "isotope": "17O", "quadrupole_coupling_size_MHz": 5.19, "highest_NQR_line_MHz": 1.54}, "O10": {"Vzz_1e21_V_per_m2": -9.71, "asymmetry": 0.08, "isotope": "17O", "quadrupole_coupling_size_MHz": 6.01, "highest_NQR_line_MHz": 1.8}, "O11": {"Vzz_1e21_V_per_m2": -9.74, "asymmetry": 0.08, "isotope": "17O", "quadrupole_coupling_size_MHz": 6.03, "highest_NQR_line_MHz": 1.81}, "O12": {"Vzz_1e21_V_per_m2": -8.46, "asymmetry": 0.02, "isotope": "17O", "quadrupole_coupling_size_MHz": 5.24, "highest_NQR_line_MHz": 1.57}}}, "ground_state": {"method": "r²SCAN+U", "program": "dft", "energy_above_hull_meV_per_atom": 17, "magnetic_order": "antiferromagnetic", "kind_of_order_is_decided_in_this_method": false}, "notes_on_the_results": {"notes": ["By Löwdin's projections, Co2's d orbitals hold 7.12 electrons, and dxy + dx²−y² − (dxz + dyz)/2 − dz² is −0.51, with z along the axis of Vzz; Co3's d orbitals hold 7.12 electrons, and dxy + dx²−y² − (dxz + dyz)/2 − dz² is −0.53, with z along the axis of Vzz; Co4's d orbitals hold 7.12 electrons, and dxy + dx²−y² − (dxz + dyz)/2 − dz² is −0.50, with z along the axis of Vzz. These counts move charge from anions to cations, so they compare only between sites with like neighbours, and to about 0.03 electron. A positive imbalance makes Vzz more positive, but uneven p orbitals, which aren't counted, often outweigh it.", "The remaining notes are on the crystal's structure and ground state.", "The crystal's structure is within 0.1 Å of space group Pm.", "The crystal's relaxation began in space group Pm with 20 atoms in the primitive cell, and didn't keep that symmetry.", "The magnetic order is undecided, since the lowest states are too close to rank with confidence.", "The electrons with a U may settle in several states, and this is the lowest that a search found in this cell."]}, "run_times": {"this_property": ["r²SCAN+U single point with electric field gradients (40 atoms, 80 k-points, spin-polarised): 5.1 min on 16 vCPUs (Intel Xeon).", "r²SCAN+U single point (40 atoms, 80 k-points, spin-polarised): 5.8 min on 16 vCPUs (Intel Xeon).", "Together these used 2.9 vCPU-hours."]}}